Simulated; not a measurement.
{"formula": "ZrNiAl2", "space_group": "Pnma", "property": "Bader charges", "method": {"name": "r²SCAN, with Bader's analysis of the density", "program": "our DFT code", "known_error": "In our tests on over 100 crystals, our DFT code's and VASP's mean charges of an element differed by 0.01 e in the median, and by about 0.3 e at most, in perchlorates, where our DFT code's match a calculation with all the electrons."}, "notes": ["A Bader charge is not an oxidation state: in a salt it's usually smaller, and in an alloy it also counts how the atoms share the space.", "Our own script averages the atoms' charges, and gives any maximum of the density on a bond between two like atoms of a non-metal or metalloid to those atoms.", "Electrons between the atoms, as in an electride, count as an atom's unless the density has a maximum there."], "values": {"mean_charges_e": {"Zr": 1.34, "Ni": -3.13, "Al": 0.89}, "mean_basin_volumes_Å3": {"Zr": 15.5, "Ni": 24.5, "Al": 11.4}}, "structure": {"cell": {"a": 7.399, "b": 6.501, "c": 5.225}, "sites": [["Zr", "4c", 0.0298, 0.25, 0.1086], ["Ni", "4c", 0.4017, 0.25, 0.8633], ["Al", "8d", 0.1803, 0.0511, 0.6037]], "relaxed_in": "r²SCAN", "starting_structure": "a calculated one from the Alexandria database"}, "ground_state": {"method": "r²SCAN", "program": "our DFT code", "energy_above_hull_meV_per_atom": 35, "magnetic_order": "none"}, "notes_on_the_results": {"notes": ["The remaining notes are on the crystal's structure and ground state.", "Another structure of this formula, one from Alexandria in space group Cmcm, lies 30 meV per atom below the crystal."]}, "run_times": {"this_property": ["Our DFT code, r²SCAN single point with Bader charges (16 atoms, 350 k-points): 33 s on 16 vCPUs (Intel Xeon)."]}}